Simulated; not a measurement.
{"formula": "CaCu2AgAs2", "space_group": "P-3m1", "property": "relaxed structure and formation energy", "method": {"name": "r²SCAN", "program": "dft", "known_error": "On compounds other than oxides and halides in our tests, it missed measured formation enthalpies by 0.06 eV per atom and volumes by 1.6% on average. Its competing phases and elements may have used any of our builds. Put on one zero, their energies agreed within 0.13 meV per atom in nine of ten, but about one magnetic run in fifty ended in another state."}, "notes": ["A learned potential took the relaxation's first steps, and DFT finished it. No distortion of lower symmetry was looked for, except any that an order of spins or orbitals brings, so the crystal may be unstable against one.", "The hull is built from a list of measured and predicted phases of these elements, in the same method. Most of those were relaxed by a learned potential and then loosely by DFT, which in a few left the potential's cell as it was.", "In our tests the cohesive energies of 22 transition metals missed by 0.4 eV per atom on average, and a compound carries its elements' errors in proportion.", "The states at the Fermi level are averaged over about 0.1 eV.", "Our list of phases has no other structure of this formula, so none was compared."], "structure": {"cell": {"a": 4.08, "c": 7.569}, "sites": [["Ca", "1a", 0, 0, 0], ["Cu", "2d", "1/3", "2/3", 0.3103], ["Ag", "1b", 0, 0, 0.5], ["As", "2d", "1/3", "2/3", 0.7474]], "relaxed_in": "r²SCAN", "before_relaxation": {"source": "a calculated one from the Alexandria database", "space_group": "P-3m1", "cell": {"a": 4.134, "c": 7.547}, "sites": [["Ca", "1a", 0, 0, 0], ["Cu", "2d", "1/3", "2/3", 0.3108], ["Ag", "1b", 0, 0, 0.5], ["As", "2d", "1/3", "2/3", 0.7474]]}}, "values": {"formation_energy_eV_per_atom": -0.418, "energy_above_hull_meV_per_atom": 70, "cohesive_energy_eV_per_atom": 3.5, "band_gap_eV": 0.0, "states_at_fermi_level_per_eV_per_atom": 0.49, "unenhanced_sommerfeld_coefficient_mJ_per_K2_per_mol_of_atoms": 1.15, "density_g_per_cm3": 6.47, "volume_Å3_per_atom": 18.18, "magnetic_order": "none", "dimensions_of_bonding": 3, "is_polar": false, "nearest_neighbours_Å": {"Cu–As": 2.4, "Cu–Ag": 2.76, "Ca–As": 3.03}, "neighbours": {"Ca": "6 As at 3.03 Å [CaAs₆ octahedron, angles 85 to 95°]", "Cu": "3 As at 2.40 Å and 3 Ag at 2.76 Å", "Ag": "6 Cu at 2.76 Å and 6 As at 3.01 Å", "As": "3 Cu at 2.40 Å, 3 Ag at 3.01 Å and 3 Ca at 3.03 Å"}, "shortest_distances_of_other_pairs_Å": {"Ca–Cu": 3.33, "Cu–Cu": 3.71, "Ca–Ag": 3.78}, "lowest_mixture_of_other_formulas": [{"formula": "Ca2Cu3As4", "space_group": "C222", "share_of_atoms": 0.6, "formation_energy_eV_per_atom": -0.649, "structure_is_from": "our own calculations"}, {"formula": "CaCu4As2", "space_group": "P4_2/mnm", "share_of_atoms": 0.233, "formation_energy_eV_per_atom": -0.422, "structure_is_by_analogy": true}, {"formula": "Ag", "share_of_atoms": 0.167}], "energy_above_that_mixture_meV_per_atom": 70}, "notes_on_the_results": {"notes": ["Through its 6 As, Ca shares faces with 2 Ag, edges with 6 Ca and 6 Cu, and corners with 6 Cu and 12 Ag. Through its 3 As, Cu shares edges with 3 Ca and 3 Ag, and corners with 3 Ca, 6 Cu (Cu–As–Cu 117°) and 3 Ag. Through its 6 As, Ag shares faces with 2 Ca, edges with 6 Cu and 6 Ag, and corners with 12 Ca and 6 Cu.", "The formation energy is relative to fcc Ca, fcc Cu, fcc Ag and black As (not its usual form).", "No lower state came from starting with parallel or opposed spins."]}, "run_times": {"relaxation_and_ground_state": ["The learned potential PET-MAD, first guess at the structure, which DFT may not use (6 atoms): 16 s on 4 vCPUs (AMD EPYC).", "r²SCAN single point, 11 runs: from 4 s (6 atoms, 450 k-points, light settings) to 13 s (12 atoms, 225 k-points, spin-polarised, light settings) on 4 vCPUs (AMD EPYC), summing to 83 s.", "r²SCAN single point, 2 runs (12 atoms, 250 k-points, spin-polarised, light settings): 13 to 14 s each on 16 vCPUs.", "r²SCAN relaxation (6 atoms, 405 k-points, 6 steps): 9 s on 4 vCPUs (AMD EPYC).", "r²SCAN single point with band energies (6 atoms, 450 k-points, bands at 257 k-points): 21 s on 4 vCPUs (AMD EPYC).", "Together these used 16 vCPU-minutes."]}}